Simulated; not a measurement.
{"formula": "C12H12B2N4", "space_group": "P2_1/c", "property": "electric field gradients and quadrupole couplings", "method": {"name": "r²SCAN+rVV10", "program": "dft", "known_error": "In our tests on 74 crystals, 83 quadrupole couplings of various elements lay typically 10% from the measured ones, and within 25% four times in five, though small ones can be far off."}, "notes": ["The gradients are for atoms at rest. Vzz is the tensor's principal value of largest size. A coupling is the size of eQVzz/h, for the isotope's tabulated quadrupole moment Q (Stone, IAEA, INDC(NDS)-0833, 2021). A site's number counts its element's sites in the structure's order.", "Our tests had no ²H, and no ¹⁴N in a molecule. Where water or a CH₃, NH₃ or NH₄ group turns, a measured coupling is an average, and can be far smaller.", "The remaining notes are on the crystal's structure and ground state.", "In a crystal of molecules, the gap in r²SCAN+rVV10 was typically 35 to 45% narrower than by G₀W₀ in our tests."], "caution": "Some of these results are doubtful; see the notes after them.", "values": {"sites": {"C1": {"Vzz_1e21_V_per_m2": 2.35, "asymmetry": 0.21}, "C2": {"Vzz_1e21_V_per_m2": 2.21, "asymmetry": 0.19}, "C3": {"Vzz_1e21_V_per_m2": -2.51, "asymmetry": 0.22}, "C4": {"Vzz_1e21_V_per_m2": 2.34, "asymmetry": 0.14}, "C5": {"Vzz_1e21_V_per_m2": -2.43, "asymmetry": 0.34}, "C6": {"Vzz_1e21_V_per_m2": 2.08, "asymmetry": 0.22}, "H1": {"Vzz_1e21_V_per_m2": 2.89, "asymmetry": 0.07, "isotope": "2H", "quadrupole_coupling_size_MHz": 0.2, "highest_NQR_line_MHz": 0.154}, "H2": {"Vzz_1e21_V_per_m2": 2.86, "asymmetry": 0.07, "isotope": "2H", "quadrupole_coupling_size_MHz": 0.197, "highest_NQR_line_MHz": 0.152}, "H3": {"Vzz_1e21_V_per_m2": 3.81, "asymmetry": 0.12, "isotope": "2H", "quadrupole_coupling_size_MHz": 0.263, "highest_NQR_line_MHz": 0.205}, "H4": {"Vzz_1e21_V_per_m2": 2.92, "asymmetry": 0.07, "isotope": "2H", "quadrupole_coupling_size_MHz": 0.202, "highest_NQR_line_MHz": 0.155}, "H5": {"Vzz_1e21_V_per_m2": 3.62, "asymmetry": 0.12, "isotope": "2H", "quadrupole_coupling_size_MHz": 0.25, "highest_NQR_line_MHz": 0.196}, "H6": {"Vzz_1e21_V_per_m2": 2.89, "asymmetry": 0.07, "isotope": "2H", "quadrupole_coupling_size_MHz": 0.2, "highest_NQR_line_MHz": 0.154}, "B": {"Vzz_1e21_V_per_m2": 2.63, "asymmetry": 0.69, "Vzz_axis": "at 90° to its shortest bond (to N)", "isotope": "11B", "quadrupole_coupling_size_MHz": 2.58, "highest_NQR_line_MHz": 1.39}, "N1": {"Vzz_1e21_V_per_m2": -5.08, "asymmetry": 0.93, "isotope": "14N", "quadrupole_coupling_size_MHz": 2.51, "highest_NQR_line_MHz": 2.47}, "N2": {"Vzz_1e21_V_per_m2": 4.61, "asymmetry": 0.98, "isotope": "14N", "quadrupole_coupling_size_MHz": 2.28, "highest_NQR_line_MHz": 2.27}}}, "structure": {"cell": {"a": 5.653, "b": 7.31, "c": 13.194, "beta": 90.01}, "sites": [["C", "4e", 0.0165, 0.1567, 0.2466], ["C", "4e", 0.038, 0.1282, 0.1424], ["C", "4e", 0.197, 0.0943, 0.3089], ["C", "4e", 0.2362, 0.0402, 0.1018], ["C", "4e", 0.3985, 0.0071, 0.2678], ["C", "4e", 0.4193, 0.5206, 0.664], ["H", "4e", 0.103, 0.676, 0.4068], ["H", "4e", 0.1373, 0.7243, 0.2219], ["H", "4e", 0.0984, 0.1574, 0.4574], ["H", "4e", 0.2495, 0.0205, 0.0205], ["H", "4e", 0.3036, 0.111, 0.6663], ["H", "4e", 0.4277, 0.0901, 0.867], ["B", "4e", 0.4437, 0.014, 0.4419], ["N", "4e", 0.2223, 0.0986, 0.4132], ["N", "4e", 0.4546, 0.041, 0.6532]], "relaxed_in": "r²SCAN+rVV10", "starting_structure": "a measured one from the Crystallography Open Database"}, "ground_state": {"method": "r²SCAN+rVV10", "program": "dft", "energy_above_hull_meV_per_atom": 190, "magnetic_order": "none"}, "notes_on_the_results": {"notes": ["By Löwdin's projections, B's p orbital along the axis of Vzz holds 0.57 electrons, and the two across it 0.76 each on average. These counts move charge from anions to cations, so they compare only between sites with like neighbours, and to about 0.03 electron. In our tests an imbalance of under 0.2 electron followed the gradient poorly.", "Where the asymmetry is near 1, Vzz's sign and axis say little."]}, "run_times": {"this_property": ["r²SCAN+rVV10 single point with electric field gradients (60 atoms, 72 k-points): 15 s on 16 vCPUs (AMD EPYC).", "r²SCAN+rVV10 single point (60 atoms, 72 k-points): 25 s on 16 vCPUs (AMD EPYC).", "Together these used 11 vCPU-minutes."]}}